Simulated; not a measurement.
{"formula": "Sr4Ce3PaN8", "space_group": "R-3m", "property": "relaxed structure and formation energy", "method": {"name": "r²SCAN", "program": "dft", "known_error": "On compounds of Pa to Cm in our tests, with or without rVV10, it missed over 50 measured formation enthalpies by 0.07 to 0.08 eV per atom and 147 volumes by 2.2% on average. Its competing phases and elements may have used any of our builds. Put on one zero, their energies agreed within 0.13 meV per atom in nine of ten, but about one magnetic run in fifty ended in another state."}, "notes": ["A learned potential took the relaxation's first steps, and DFT finished it. No distortion of lower symmetry was looked for, except any that an order of spins or orbitals brings, so the crystal may be unstable against one.", "The values with spin–orbit coupling rest on a further run, with no atom moved and the spins started along c. All the others leave it out. With Pa to Cm we haven't tested the coupling's effect on the formation energy against measurement, and it can differ much between functionals and between programs.", "The hull is built from a list of measured and predicted phases of these elements, in the same method. Most of those were relaxed by a learned potential and then loosely by DFT, which in a few left the potential's cell as it was.", "In our tests the cohesive energies of Th to Cm missed by up to 1 eV per atom.", "The states at the Fermi level are averaged over about 0.1 eV.", "A label such as Sr1 counts that element's sites, in the structure's order.", "The formation energy is relative to fcc Sr (ferromagnetic in r²SCAN, unlike the real metal; the moments lower that metal by about 8 meV per Sr atom), fcc Ce, tetragonal Pa and N₂ molecules.", "Our list of phases has no other structure of this formula, so none was compared.", "Few compounds of Pa have been made, so a missing competing phase is likelier than usual.", "r²SCAN leaves the 4f electron of trivalent Ce at the Fermi level, which can make an insulator a metal. A partly filled 4f shell has several states in r²SCAN, and a calculation can end in one that is up to 0.1 eV per atom above the lowest.", "Protactinium has no stable isotope, so this crystal is radioactive.", "r²SCAN can give a metal moments that are too large, or that the real one lacks, and can choose the wrong order.", "The moment on Ce is the spin alone, without the orbital moment, which opposes the spin and is usually larger."], "caution": "Some of these results are doubtful; see the notes after them.", "structure": {"cell": {"a": 7.281, "c": 17.975}, "sites": [["Sr", "3a", 0, 0, 0], ["Sr", "9e", 0.5, 0, 0], ["Ce", "9d", 0.5, 0, 0.5], ["Pa", "3b", 0, 0, 0.5], ["N", "6c", 0, 0, 0.2355], ["N", "18h", 0.1592, 0.8408, 0.5687]], "relaxed_in": "r²SCAN", "before_relaxation": {"source": "a calculated one from the Alexandria database", "space_group": "R-3m", "cell": {"a": 7.303, "c": 18.016}, "sites": [["Sr", "3a", 0, 0, 0], ["Sr", "9e", 0.5, 0, 0], ["Ce", "9d", 0.5, 0, 0.5], ["Pa", "3b", 0, 0, 0.5], ["N", "6c", 0, 0, 0.2348], ["N", "18h", 0.1596, 0.8404, 0.5679]]}}, "values": {"formation_energy_eV_per_atom": -1.471, "energy_above_hull_meV_per_atom": 2, "cohesive_energy_eV_per_atom": 5.46, "band_gap_eV": 0.0, "states_at_fermi_level_per_eV_per_atom": 0.56, "unenhanced_sommerfeld_coefficient_mJ_per_K2_per_mol_of_atoms": 1.33, "density_g_per_cm3": 6.72, "volume_Å3_per_atom": 17.19, "magnetic_order": "ferromagnetic", "kind_of_order_is_decided_in_this_method": false, "net_moment_μB_per_formula_unit": 0.99, "formation_energy_with_spin_orbit_eV_per_atom": -1.48, "band_gap_with_spin_orbit_eV": 0.0, "states_at_fermi_level_with_spin_orbit_per_eV_per_atom": 0.58, "dimensions_of_bonding": 3, "is_polar": false, "nearest_neighbours_Å": {"Pa–N": 2.36, "Ce–N": 2.44, "Sr–N": 2.71}, "neighbours": {"Sr1": "6 N at 2.82 Å [SrN₆ octahedron, angles 85 to 95°]", "Sr2": "6 N (4 at 2.71 and 2 at 2.74 Å) [SrN₆ octahedron, angles 80 to 100°]", "Ce": "6 N (2 at 2.44 and 4 at 2.48 Å), 4 Ce at 3.64 Å and 2 Pa at 3.64 Å [CeN₆ octahedron, angles 80 to 100°]", "Pa": "6 N at 2.36 Å and 6 Ce at 3.64 Å [PaN₆ octahedron, angles 85 to 95°]", "N1": "3 Ce at 2.44 Å and 3 Sr at 2.74 Å", "N2": "1 Pa at 2.36 Å, 2 Ce at 2.48 Å and 3 Sr (2 at 2.71 and 1 at 2.82 Å)"}, "shortest_distances_of_other_pairs_Å": {"Sr–Sr": 3.64, "Sr–Ce": 3.66, "Sr–Pa": 3.66}, "lowest_mixture_of_other_formulas": [{"formula": "SrCeN2", "space_group": "R-3m", "share_of_atoms": 0.5, "formation_energy_eV_per_atom": -1.399, "structure_is_from": "the Materials Project"}, {"formula": "Sr2PaN3", "space_group": "Fddd", "share_of_atoms": 0.375, "formation_energy_eV_per_atom": -1.497, "structure_is_from": "Alexandria"}, {"formula": "CeN", "space_group": "Fm-3m", "share_of_atoms": 0.125, "formation_energy_eV_per_atom": -1.7, "structure_is_from": "the Materials Project"}], "energy_above_that_mixture_meV_per_atom": 2}, "notes_on_the_results": {"notes": ["Through its 6 N, Sr1 shares edges with 6 Sr and 6 Ce, and corners with 6 Pa. Through its 6 N, Sr2 shares edges with 6 Sr, 4 Ce and 2 Pa, and corners with 6 Ce. Through its 6 N, Ce shares edges with 6 Sr, 4 Ce and 2 Pa, and corners with 6 Sr. Through its 6 N, Pa shares edges with 6 Sr and 6 Ce, and corners with 6 Sr.", "The magnetic order is undecided, since the lowest states are too close to rank with confidence.", "Its Fermi level lies about 0.1 eV above a gap of about 1.3 eV, with 1 electron between them for every 16 atoms. DFT can miss strong correlation in the 5f bands of protactinium, so the real states at the Fermi level may be quite different."]}, "run_times": {"relaxation_and_ground_state": ["The learned potential PET-MAD, first guess at the structure, which DFT may not use (16 atoms): 17 s on 4 vCPUs (AMD EPYC).", "r²SCAN single point, 4 runs (16 atoms): from 10 s (50 k-points, spin-polarised) to 46 s (128 k-points, spin-polarised, light settings) on 4 vCPUs, summing to 97 s.", "r²SCAN single point, 9 runs (spin-polarised): from 12 s to 79 s (both of those: 32 atoms, 64 k-points, light settings) on 16 vCPUs, summing to 6.2 min.", "r²SCAN relaxation (16 atoms, 5×5×5 k-mesh, spin-polarised, 6 steps): 31 s on 16 vCPUs (Intel Xeon).", "r²SCAN single point with band energies, 2 runs (16 atoms, 1,024 k-points, spin-polarised): 24 s (bands at 3 k-points) and 76 s (bands at 101 k-points) on 16 vCPUs.", "r²SCAN single point with density of states (16 atoms, 4×4×4 k-mesh, 8×8×8 k-mesh for the density of states, spin-polarised): 14 s on 16 vCPUs (AMD EPYC).", "r²SCAN+SOC single point with density of states (16 atoms, 4×4×4 k-mesh, 8×8×8 k-mesh for the density of states): 28 s on 16 vCPUs (AMD EPYC).", "Together these used 2.6 vCPU-hours."]}}